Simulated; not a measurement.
{"formula": "Ba2BiVO6", "space_group": "Cmc2_1", "property": "spin–orbit splittings at the band edges", "method": {"name": "r²SCAN with spin–orbit coupling", "program": "dft", "known_error": "In our tests on 11 semiconductors with no atom heavier than tellurium, r²SCAN's split-off energies were typically 5% under the measured ones (in Carrier and Wei, arXiv:cond-mat/0403409), while its gaps are usually too narrow, and its spin splittings have had only one test against measurement (Sakano et al., arXiv:1205.3005)."}, "notes": ["The bands, and so the gap, were made self-consistent with spin–orbit coupling, with no atom moved.", "Coordinates of k are in the reciprocal axes of the conventional cell.", "The remaining notes are on the crystal's structure and ground state.", "With spin–orbit coupling a gap in r²SCAN is usually too narrow, so it needn't be nearer the real one than the gap without."], "structure": {"cell": {"a": 10.047, "b": 12.803, "c": 5.86}, "sites": [["Ba", "8b", 0.1977, 0.1117, 0], ["Bi", "4a", 0, 0.4232, 0.0227], ["V", "4a", 0, 0.1873, 0.4527], ["O", "4a", 0, 0.0619, 0.3465], ["O", "4a", 0, 0.191, 0.7442], ["O", "8b", 0.1338, 0.4944, 0.762], ["O", "8b", 0.139, 0.2454, 0.3405]], "relaxed_in": "r²SCAN", "starting_structure": "a calculated one from the Open Quantum Materials Database"}, "values": {"r²SCAN_gap_without_the_coupling_eV": 3.28, "r²SCAN_gap_with_the_coupling_eV": 3.04, "valence_top_at": "near k = (0.04, 1, 0)", "conduction_bottom_at": "near k = (0.7, 0, 0)", "valence_spin_splitting_meV": 1, "valence_spin_splitting_coefficient_α_eV_Å": "under 0.05", "conduction_spin_splitting_meV": 9}, "ground_state": {"method": "r²SCAN", "program": "dft", "energy_above_hull_meV_per_atom": 44, "magnetic_order": "none"}, "notes_on_the_results": {"notes": ["Without the coupling, neither edge is a threefold level that lies clear of the other bands, so no split-off energy is given.", "Spins at the valence edge: the band's two branches lie within 1 meV of each other. Near the zone-boundary point k = (0, 1, 0) they have no splitting that is linear in k, or one with a coefficient under 0.05 eV Å.", "Spins at the conduction edge: the band's two branches lie 8.5 meV apart. The edge lies 0.189 Å⁻¹ from the zone-boundary point k = (0, 1, 0), where time reversal makes them meet, and 23 meV lower than the band there. That is more than the splitting, so the edge has been moved by something else, and no Rashba coefficient describes it.", "The remaining notes are on the crystal's structure and ground state.", "Without spin–orbit coupling, a wide gap in r²SCAN of an oxide of Bi is typically within about 10% of the measured edge of absorption."]}, "run_times": {"this_property": ["r²SCAN+SOC single point with band energies (20 atoms, 32 k-points, with a search for the band edges): 11 min on 16 vCPUs (Intel Xeon)."]}}